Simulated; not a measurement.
{"formula": "Li5BiO5", "space_group": "C2/m", "property": "effective masses", "method": {"name": "r²SCAN without spin–orbit coupling or phonons, as the bare bands' conductivity masses, averaged over each edge's carriers at 300 K", "program": "The DFT code and BoltzTraP2 26.3.1", "known_error": "In our tests against HSE06 with spin–orbit coupling, r²SCAN's mean masses were 8% off for the electrons of 12 semiconductors and 13% off for the holes of nine, which were mostly too light."}, "notes": ["A carrier's mass is the harmonic mean over directions.", "The distance to the next band is the least at one k-point, among the states within 0.1 eV of the edge.", "Spin–orbit coupling on its heavy atoms can change the masses markedly.", "Coordinates of k are in the reciprocal axes of the conventional cell.", "The remaining notes are on the crystal's structure and ground state.", "The gap in r²SCAN is typically 20 to 30% too narrow, by our tests."], "structure": {"cell": {"a": 9.83, "b": 4.196, "c": 5.944, "beta": 109.45}, "sites": [["Li", "2a", 0, 0, 0], ["Li", "4i", 0.2878, 0, 0.1564], ["Li", "4i", 0.3111, 0, 0.64], ["Bi", "2c", 0, 0, 0.5], ["O", "2d", 0, 0.5, 0.5], ["O", "4i", 0.1492, 0, 0.3212], ["O", "4i", 0.1642, 0, 0.8259]], "relaxed_in": "r²SCAN", "starting_structure": "a calculated one from the Materials Project"}, "values": {"electron_mass_mₑ": 0.6, "electron_masses_by_direction_mₑ": {"at 4° from the normal to the ab plane": 0.51, "along b": 0.55, "at 4° from a": 0.83}, "electron_density_of_states_mass_mₑ": 0.59, "effective_density_of_conduction_states_at_300_K_per_cm3": 1.1e+19, "conduction_bottom_at": "Γ", "distance_to_the_next_conduction_band_eV": 3.14, "hole_mass_mₑ": 1.3, "hole_masses_by_direction_mₑ": {"at 2° from c": 0.61, "at 2° from the normal to the bc plane": 2.5, "along b": 5.0}, "hole_density_of_states_mass_mₑ": 2.4, "effective_density_of_valence_states_at_300_K_per_cm3": 9.5e+19, "valence_top_at": "zone-boundary point k = (1, 0, 0)", "distance_to_the_next_valence_band_eV": 0.11}, "ground_state": {"method": "r²SCAN", "program": "dft", "energy_above_hull_meV_per_atom": 0, "magnetic_order": "none"}, "notes_on_the_results": {"notes": ["The remaining notes are on the crystal's structure and ground state.", "The crystal's relaxation began in space group Cm with 11 atoms in the primitive cell, and ended within 0.03 Å of the higher symmetry of space group C2/m."]}, "run_times": {"this_property": ["r²SCAN single point with band energies (11 atoms, 100 k-points, bands at 138 k-points): 13 s on 4 vCPUs (AMD EPYC).", "r²SCAN single point with band energies, 4 runs (11 atoms, 100 k-points): from 7 s (bands at 303 k-points) to 13 s (bands at 320 k-points) on 16 vCPUs (AMD EPYC), summing to 36 s.", "BoltzTraP2, band interpolation and Boltzmann transport (11 atoms, 4 bands, 659 irreducible k-points): 10 s on 4 vCPUs (AMD EPYC).", "Together these used 11 vCPU-minutes."]}}